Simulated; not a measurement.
{"formula": "LiNpSn2Cl8", "space_group": "P-1", "property": "refractive index and optical absorption", "method": {"name": "r²SCAN+rVV10 by independent particles, moved to HSE06's gap, without excitons, local fields, phonons or spin–orbit coupling", "program": "dft", "known_error": "We have no test on magnets, and in our tests on 54 other crystals with direct gaps over 1.2 eV, it missed the refractive index measured below the gap by 3% on average."}, "notes": ["In a magnet one shift for all transitions is crude, and those within an ion's own shell, which colour many such crystals, are missing. With Np, spin–orbit coupling could lower the edge by anything from almost nothing to about 1.2 eV, and no value from this spectrum is corrected for that. If p, d or f levels of Np form a band edge, spin–orbit coupling mixes them, which can brighten a weak or forbidden transition, though not one that parity forbids, and can shrink the spread between polarisations. r²SCAN+rVV10 misplaces the f levels of Np, so the transitions from or to them are unreliable.", "Spin–orbit coupling, which is left out, splits a partly filled f shell, and may change the gap and this spectrum markedly.", "The onsets share the error of HSE06's gap. We have no test on such magnets, and in our tests on four magnetic dioxides of actinides HSE06 missed the measured gap by 0.3 eV on average.", "The remaining notes are on the crystal's structure and ground state.", "A partly filled 5f shell has several states in r²SCAN, and a calculation can end in one that is up to 0.1 eV per atom above the lowest, with another gap and another ranking of the magnetic orders.", "The ground state's moments on neptunium are the spins alone, without the orbital moments that spin–orbit coupling brings. The real moments on neptunium, and their order, may be quite different, or they may vanish.", "r²SCAN puts the filled 5f levels of neptunium too high and the empty ones too low, so the real gap may be much wider than r²SCAN's, as it was by 1.5 to 2 eV in our tests of three dioxides.", "r²SCAN+rVV10 can choose the wrong magnetic order, or give one to a crystal that really has none."], "caution": "The crystal's structure or ground state is in some doubt; see the notes after the results.", "values": {"refractive_index_at_long_wavelengths": 1.91, "electronic_permittivity": 3.65, "refractive_index_at_589_nm": 1.96, "refractive_index_at_589_nm_by_polarisation": {"at 49° from b": 1.92, "at 35° from a": 1.95, "at 31° from c": 2.0}, "birefringence_at_long_wavelengths": 0.065, "birefringence_at_589_nm": 0.078, "abbe_number": 25, "onset_of_direct_absorption_at_1_per_μm_eV": 3.88, "onset_above_band_gap_eV": 0.6, "onset_of_direct_absorption_at_10_per_μm_eV": 5.37, "direct_absorption_at_589_nm_per_μm": 0, "efficiency_of_an_ideal_solar_cell_0.5_μm_thick_by_direct_absorption_percent": 0.6}, "structure": {"cell": {"a": 6.212, "b": 6.186, "c": 8.671, "alpha": 89.9, "beta": 88.01, "gamma": 91.56}, "sites": [["Li", "1a", 0, 0, 0], ["Np", "1b", 0, 0, 0.5], ["Sn", "2i", 0.5136, 0.5268, 0.7657], ["Cl", "2i", 0.1733, 0.8386, 0.7639], ["Cl", "2i", 0.2827, 0.869, 0.2658], ["Cl", "2i", 0.2419, 0.3663, 0.5474], ["Cl", "2i", 0.2543, 0.3359, 0.9648]], "relaxed_in": "r²SCAN+rVV10", "starting_structure": "a calculated one from the Alexandria database"}, "ground_state": {"method": "r²SCAN+rVV10", "program": "dft", "energy_above_hull_meV_per_atom": 89, "magnetic_order": "ferromagnetic", "kind_of_order_is_decided_in_this_method": false}, "notes_on_the_results": {"notes": ["Every transition is moved up by 1.55 eV, which makes the least direct gap 3.39 eV, as in HSE06. The band gap in HSE06 is 3.27 eV, and without phonons nothing is absorbed between the two.", "The transition across r²SCAN+rVV10's least direct gap, at Γ, is forbidden or nearly so: its Kane energy 2|p|²/m is under 0.01 eV. No transition at that point up to 3.0 eV higher has a mean Kane energy of 1 eV.", "Direct absorption that is under 1 per μm, but can still matter in a thick piece, begins at the least direct gap of 3.39 eV.", "Some polarisation reaches 1 per μm at 3.58 eV, and at 4.25 eV all of them do, a spread of 0.67 eV. The first polarisation lies at 52° from b and the last at 43° from c, 83° apart. In between, the strongest absorption falls back to 0.82 per μm, at 3.66 eV.", "Up to 10 eV, the mean ε₂, smoothed by 0.1 eV, has peaks of 3.9 at 6.4 eV and 5.2 at 8.2 eV.", "The remaining notes are on the crystal's structure and ground state.", "The crystal's relaxation moved far from the starting structure.", "The magnetic order is undecided, since the lowest states are too close to rank with confidence.", "The gap depends on the order: in r²SCAN+rVV10 and on the same k-points, another state, with opposed spins and no net moment, has a gap that is 0.05 eV wider."]}, "run_times": {"this_property": ["HSE06 single point with band energies, 2 runs (12 atoms, 24 k-points, bands at 5 k-points, spin-polarised): 4.4 to 9.1 min each on 16 vCPUs.", "PBEsol+U single point, 2 runs (12 atoms, 8 k-points, spin-polarised): 18 to 94 s each on 4 vCPUs (Intel Xeon).", "PBEsol+U search for the lowest filling of the orbitals (12 atoms, 8 k-points, spin-polarised, light settings): 2.0 min on 4 vCPUs (Intel Xeon).", "r²SCAN+rVV10 single point with independent-particle optics, 2 runs (12 atoms, 108 k-points, spin-polarised): 3.5 min (1 k-point for the optics, 35 empty bands) and 17 min (72 empty bands, k·p interpolation between the k-points) on 16 vCPUs (Intel Xeon).", "Together these used 9.3 vCPU-hours."]}}